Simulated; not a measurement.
{"reaction": "[Hg(C₂H₈N₂)(H₂O)₄]²⁺ + C₂H₈N₂ ⇌ [Hg(C₂H₈N₂)₂]²⁺ + 4 H₂O", "what": "Binding of C₂H₈N₂, to give Hg(II) with 2 × ethylenediamine, at a net charge of +2", "ligand": {"name": "ethylenediamine", "as_a_neutral_molecule": "C₂H₈N₂", "SMILES_without_its_movable_protons,_and_with_its_donors_numbered": "[NH2:1]CC[NH2:2]"}, "about": "An equilibrium in water at 25 °C and infinite dilution, of the sort that decides what wet etches, cleans and polishes dissolve and keep in solution. A complex here has one central atom, and is given in its lowest form found, with whatever number of bound waters that has. Ions and ligands are crossed to fill series, so many of these species would really precipitate, polymerise or react further, or form too slowly to be seen, and none of that is considered.", "series": ["Binding of C₂H₈N₂, to give M(II) with 2 × ethylenediamine, at a net charge of +2", "Binding of L, with a charge of 0, to give Hg(II) with 2 × L, at a net charge of +2", "Binding of C₂H₈N₂, to give Hg(II) with n × ethylenediamine, at a net charge of +2"], "method": {"solvent": "There are two models of the water, both inside a continuum. The fuller one gives each solute 12 explicit outer waters, beyond any that are bound to its centre. The other has no outer waters. The continuum has no hydrogen bonds, and hydrates small or highly charged ions too weakly, so without outer waters a reaction that neutralises charge is often too favourable by many powers of ten.", "structures": "The learned potential OrbMol-v2, with a cheap continuum and corrections from DFT, searched the number of bound waters, the donors, the protons' places, the shape and the conformation. The lowest forms were then relaxed in B3LYP-D4 by PySCF, in C-PCM water with SMD's radii, with def2-SVP on H to F, def2-TZVP on heavier atoms (less the main groups' f functions), and diffuse functions on N, chalcogens and halogens. They were ranked by their free energy in ωB97M-V, the main method, less 8 kJ/mol for each bound water, which is our estimate of its gain from outer waters. The lowest was given outer waters, as were any close second and any likely form with one or two more bound waters, which may last only among outer ones. The lowest of those was then taken, by that method and the potential's vibrations, or by DFT's own where those were in doubt. It's used in every method. The model with no outer waters uses the form from which that cluster was begun, which needn't be its own lowest. Except under its clusters, a species is described below as it is with no outer waters.", "outer_waters": "The learned potential searched about 250 arrangements of the outer waters on that form, and B3LYP-D4 relaxed the whole of the likeliest cluster in which the solute keeps its protons and ligands. Its vibrations are from one-sided differences of DFT's forces, less the potential's estimate of their anharmonic error. A solute X has the chemical potential of X(H₂O)₁₂, less that of (H₂O)₁₂ at a twelfth of the liquid's concentration. One minimum so stands for the liquid's many arrangements. Bound waters may come off as it relaxes, which leaves more than 12 outer ones, and those further ones are subtracted at water's own chemical potential. The solute's conformation isn't searched again among the waters, so it may keep an inner hydrogen bond that they would really open. A free ligand, or an ion with only water's ligands, usually has the mean of two or three independent searches. Any CCSD(T) value with outer waters is ωB97M-V's, plus what CCSD(T) changes in the reaction without them, in which each proton is for this counted as H₃O⁺ less H₂O. There is none if a species has another form among the waters.", "free_energies": "All methods share the terms for nuclear motion: a rigid rotor with B3LYP-D4's unscaled harmonic vibrations, from differences of its forces, with Grimme's free-rotor entropy for modes under about 100 cm⁻¹. Small imaginary wavenumbers, which waters' nearly free turns often give, count as real. The terms include the spin's multiplicity and the symmetry number, which for a complex and its clusters is that of its donors on the nearest ideal polyhedron, halved if it's chiral and its ligand isn't. A linear complex has the whole molecule's, if that is larger. Other forms, conformers and orbital degeneracy aren't counted. Solutes are at 1 mol/L, and water is the pure liquid.", "energies": "Final energies are single points by PySCF, in the def2-TZVPD basis with density fitting, in SMD's continuum of water at 25 °C, with SMD18's radii for Br and I and at least 2 Å for each metal. Elements past Kr have def2's scalar-relativistic core potentials, and there is no other relativity, no spin–orbit coupling and no counterpoise correction. The second continuum is C-PCM, with 1.2 times the van der Waals radii (1.32 Å for H, and at least 2.4 Å for metals) and no surface tensions. The values in a vacuum are on the same structures. There most ions with two or more negative charges don't bind their last electrons, which only the basis holds in. CCSD(T) is a composite estimate of its basis limit in a vacuum, with ωB97M-V's solvation energy added: Hartree–Fock in quadruple zeta, MP2's correlation extrapolated from triple and quadruple zeta (both by PySCF), and Psi4's DLPNO-CCSD(T) less its local MP2 in triple zeta, with its normal cut-offs, but for a tight one on pairs and looser ones on triples. The bases are jun-cc-pV(n+d)Z for H, B to F and Al to Cl, cc-pwCVnZ for the d block, and aug-cc-pwCVnZ less its highest diffuse shell for the heavier p block, with core potentials from Cu on. The d block's outer cores and the heavier p block's d shells are correlated, and other cores are frozen. On 14 small reactions of ours, the local approximation was 0.014 eV (0.6% of their mean size) from canonical CCSD(T) on average, and at most 0.04 eV (3%), and bound every complex a little too weakly.", "water": "With outer waters, a water molecule's chemical potential is the step from (H₂O)₁₂ to (H₂O)₁₃, by the means of about 16 searches of each. Without them, it's that of one molecule in the continuum, at 55.34 mol/L.", "properties": "Charges, spins and Wiberg's bond orders are of ωB97M-V's orbitals in SMD, in intrinsic atomic orbitals that are built on the free atoms' Hartree–Fock orbitals. The frontier levels are that calculation's too, where the lowest empty one is often a diffuse state, and the dipole is about the centre of mass.", "tests": "Of 464 species that were searched again with twice the starts, 13 came out over 14 kJ/mol lower with outer waters, which is 2.5 powers of ten in a constant, and 13 as much higher. The largest fall was 25 kJ/mol. Of 925 searches of outer waters on ions that had several, 1 ended over 25 kJ/mol above their middle one, or the lower of two. Such a stray is left out, but wouldn't be noticed in a complex with a ligand, which nearly always has only one. In 189 reactions with no outer waters, ωB97M-V/def2-QZVPPD was 2.9 kJ/mol from the main method on average (4.2% of their free energies' mean size). In 189 reactions with no outer waters, ωB97M-V by Psi4 was 0.9 kJ/mol from the main method on average (1.3% of their free energies' mean size).", "runs": "The runs below include those on rival forms, whose warnings needn't apply to the forms that are used."}, "doubts": ["Some of these results are doubtful; see the notes after them."], "results": [{"model": "with 12 outer waters", "equation": "[Hg(C₂H₈N₂)(H₂O)₄]²⁺ + C₂H₈N₂ ⇌ [Hg(C₂H₈N₂)₂]²⁺ + 4 H₂O", "known_error": "Against 553 binding constants that were measured, or follow from measured constants, ωB97M-V's values with 12 outer waters were 2.5 powers of ten off on average (50% of their mean size), with a mean error of +1.8. The other methods' average misses were: PBE0-D3(BJ) 3.3, r²SCAN-D4 2.9, CCSD(T) 2.5 (on 131). Between like-charged cases that differ only in the ion or the ligand, the 2741 changes were off by 67% of their measured mean size, and 92% of the 1754 of a power of ten or more had the right sign. Within one oxidation state, the 2708 changes were off by 67% of their measured mean size, and 92% of the 1736 of a power of ten or more had the right sign. The check of ωB97M-V, whose marks were 2 powers of ten, 50% and 85%, was missed. For the 172 with a ligand that we class, like this one, as binding by two donors, the mean error was +2.3, with a standard deviation of 1.8. For the 78 with this case's charges, the mean error was +2.4, with a standard deviation of 1.8. For the 16 with this ion, the mean error was +0.4, with a standard deviation of 3.3. For the 21 with this ligand, the mean error was +2.8, with a standard deviation of 1.6.", "scatter": "Independent searches of one solute's outer waters scatter by about 6 kJ/mol, which here is a standard deviation of about 1.5 in the value.", "log₁₀ K of binding": {"ωB97M-V": 11.7, "PBE0-D3(BJ)": 15.0, "r²SCAN-D4": 11.1}, "agreement": "The 3 methods agree in sign, and span 3.9, or 33% of ωB97M-V's value. They share the structures and the model of the water, whose errors aren't in that spread."}, {"model": "with no outer waters", "equation": "[Hg(C₂H₈N₂)(H₂O)₃]²⁺ + C₂H₈N₂ ⇌ [Hg(C₂H₈N₂)₂]²⁺ + 3 H₂O", "known_error": "Against 553 binding constants that were measured, or follow from measured constants, ωB97M-V's values with no outer waters were 9.3 powers of ten off on average (185% of their mean size), with a mean error of +9.3. The other methods' average misses were: PBE0-D3(BJ) 10.0, r²SCAN-D4 10.1, LC-ωPBE-D3(BJ) 10.4, CCSD(T) 9.1 (on 188). Between like-charged cases that differ only in the ion or the ligand, the 2741 changes were off by 121% of their measured mean size, and 93% of the 1754 of a power of ten or more had the right sign. Within one oxidation state, the 2708 changes were off by 120% of their measured mean size, and 93% of the 1736 of a power of ten or more had the right sign. The check of ωB97M-V, whose marks were 2 powers of ten, 50% and 85%, was missed. For the 172 with a ligand that we class, like this one, as binding by two donors, the mean error was +9.8, with a standard deviation of 4.6. For the 78 with this case's charges, the mean error was +4.3, with a standard deviation of 3.5. For the 16 with this ion, the mean error was +5.6, with a standard deviation of 5.1. For the 21 with this ligand, the mean error was +5.5, with a standard deviation of 1.2.", "log₁₀ K of binding": {"ωB97M-V": 17.2, "PBE0-D3(BJ)": 18.9, "r²SCAN-D4": 17.1, "LC-ωPBE-D3(BJ)": 19.9, "CCSD(T)": 20.1}, "agreement": "The 5 methods agree in sign, and span 3.0, or 17% of ωB97M-V's value. They share the structures and the model of the water, whose errors aren't in that spread.", "in_another_continuum": {"ωB97M-V in C-PCM": 19.4}}], "free_energy's_parts_kJ_per_mol": {"ωB97M-V energy in a vacuum": -111.4, "ωB97M-V SMD solvation": 30.7, "B3LYP-D4 nuclear motion, with spin and symmetry": -17.8, "total with no outer waters": -98.4, "ωB97M-V change to the model with outer waters": 31.6, "total with 12 outer waters": -66.8}, "species": [{"species": "[Hg(C₂H₈N₂)(H₂O)₃]²⁺", "spin": "singlet", "coordination_number": 5, "shape": "distorted square pyramidal", "opposite_each_other": ["H₂O and H₂O"], "bonds_to_the_centre": [{"donor": "amine N of C₂H₈N₂", "B3LYP-D4_lengths_Å": [2.302, 2.304], "ωB97M-V_bond_orders": [0.25, 0.24]}, {"donor": "H₂O", "B3LYP-D4_lengths_Å": [2.264, 2.575, 2.584], "ωB97M-V_bond_orders": [0.18, 0.06, 0.06]}], "ωB97M-V_charges_e": {"Hg": 1.44, "C₂H₈N₂": 0.35, "H₂O, on average": 0.07}, "most_positive_proton": {"on": "O", "ωB97M-V_charge_e": 0.443, "B3LYP-D4_bond_length_Å": 0.973}, "ωB97M-V_levels_eV": {"highest filled": -10.32, "lowest empty": -0.172}, "ωB97M-V_dipole_D": 5.76, "ωB97M-V_SMD_solvation_energy_kJ_per_mol": -853.6, "CCSD_T1_diagnostic": 0.0122, "B3LYP-D4_zero_point_energy_kJ_per_mol": 487.8, "symmetry_number": 1, "searched": {"relaxations by the learned potential": 176, "constitutions ranked by DFT": 17, "forms that DFT began to relax": 9}, "other_forms": [{"form": "[Hg(C₂H₉N₂)(OH)(H₂O)]²⁺", "spin": "singlet", "shape": "T-shaped", "donors": {"amine N of C₂H₉N₂": 1, "OH": 1, "H₂O": 1}, "the_ligands'_movable_protons_are_on": {"amine N": 1}, "free_energy_above_it_with_no_outer_waters_kJ_per_mol": {"ωB97M-V": -8.5, "PBE0-D3(BJ)": -24.3, "r²SCAN-D4": -21.9, "LC-ωPBE-D3(BJ)": -19.3}}, {"form": "[Hg(C₂H₉N₂)(OH)]²⁺", "spin": "singlet", "shape": "linear", "donors": {"amine N of C₂H₉N₂": 1, "OH": 1}, "the_ligands'_movable_protons_are_on": {"amine N": 1}, "free_energy_above_it_with_no_outer_waters_kJ_per_mol": {"ωB97M-V": -7.9, "PBE0-D3(BJ)": -23.3, "r²SCAN-D4": -18.9, "LC-ωPBE-D3(BJ)": -21.6}}], "forms_compared_with_outer_waters": {"about": "Each is from its own search, and as DFT left it. Their free energies are by ωB97M-V and the learned potential's vibrations, and are unsure by about 10 kJ/mol. ", "forms": [{"form": "[Hg(C₂H₈N₂)(H₂O)₄]²⁺", "spin": "singlet", "shape": "octahedral", "donors": {"amine N of C₂H₈N₂": 2, "H₂O": 4}, "free_energy_kJ_per_mol": 0}, {"form": "[Hg(C₂H₈N₂)(H₂O)₃]²⁺", "spin": "singlet", "shape": "square pyramidal", "donors": {"amine N of C₂H₈N₂": 2, "H₂O": 3}, "free_energy_kJ_per_mol": 0}, {"form": "[Hg(C₂H₉N₂)(OH)(H₂O)]²⁺", "spin": "singlet", "shape": "T-shaped", "donors": {"amine N of C₂H₉N₂": 1, "OH": 1, "H₂O": 1}, "the_ligands'_movable_protons_are_on": {"amine N": 1}, "free_energy_kJ_per_mol": 6}]}, "its_clusters_with_outer_waters": [{"its_form_in_this_cluster": {"form": "[Hg(C₂H₈N₂)(H₂O)₄]²⁺", "spin": "singlet", "shape": "octahedral", "donors": {"amine N of C₂H₈N₂": 2, "H₂O": 4}}, "hydrogen_bonds_given_to_the_outer_waters": 12, "hydrogen_bonds_taken_from_them": 4, "ωB97M-V_charge_on_them_e": 0.35, "B3LYP-D4_bonds_to_the_centre_Å": {"amine N of C₂H₈N₂": [2.333, 2.375], "H₂O": [2.428, 2.484, 2.55, 2.592]}, "ωB97M-V_chemical_potential_less_that_with_no_outer_waters_kJ_per_mol": -12.9}]}, {"species": "C₂H₈N₂", "spin": "singlet", "most_positive_proton": {"on": "N", "ωB97M-V_charge_e": 0.289, "B3LYP-D4_bond_length_Å": 1.022}, "ωB97M-V_most_negative_donor's_charge_e": -0.72, "ωB97M-V_levels_eV": {"highest filled": -8.885, "lowest empty": 1.43}, "ωB97M-V_dipole_D": 0.48, "ωB97M-V_SMD_solvation_energy_kJ_per_mol": -39.3, "CCSD_T1_diagnostic": 0.0093, "B3LYP-D4_zero_point_energy_kJ_per_mol": 288.7, "symmetry_number": 2, "searched": {"relaxations by the learned potential": 132, "constitutions ranked by DFT": 1, "forms that DFT began to relax": 5}, "its_clusters_with_outer_waters": [{"hydrogen_bonds_given_to_the_outer_waters": 0, "hydrogen_bonds_taken_from_them": 2, "ωB97M-V_charge_on_them_e": -0.24, "ωB97M-V_chemical_potential_less_that_with_no_outer_waters_kJ_per_mol": 13.5}, {"hydrogen_bonds_given_to_the_outer_waters": 1, "hydrogen_bonds_taken_from_them": 2, "ωB97M-V_charge_on_them_e": -0.2, "ωB97M-V_chemical_potential_less_that_with_no_outer_waters_kJ_per_mol": 15.6}, {"hydrogen_bonds_given_to_the_outer_waters": 1, "hydrogen_bonds_taken_from_them": 2, "ωB97M-V_charge_on_them_e": -0.24, "ωB97M-V_chemical_potential_less_that_with_no_outer_waters_kJ_per_mol": 13.2}]}, {"species": "[Hg(C₂H₈N₂)₂]²⁺", "spin": "singlet", "coordination_number": 4, "shape": "irregular, and nearest to tetrahedral", "bonds_to_the_centre": [{"donor": "amine N of C₂H₈N₂", "B3LYP-D4_lengths_Å": [2.307, 2.321, 2.321, 2.335], "ωB97M-V_bond_orders": [0.22, 0.21, 0.21, 0.2]}], "ωB97M-V_charges_e": {"Hg": 1.36, "C₂H₈N₂, on average": 0.32}, "most_positive_proton": {"on": "N", "ωB97M-V_charge_e": 0.343, "B3LYP-D4_bond_length_Å": 1.022}, "ωB97M-V_levels_eV": {"highest filled": -10.233, "lowest empty": 0.367}, "ωB97M-V_dipole_D": 0.09, "ωB97M-V_SMD_solvation_energy_kJ_per_mol": -769.8, "CCSD_T1_diagnostic": 0.012, "B3LYP-D4_zero_point_energy_kJ_per_mol": 601.0, "symmetry_number": 4, "searched": {"relaxations by the learned potential": 264, "constitutions ranked by DFT": 21, "forms that DFT began to relax": 9}, "B3LYP-D4_harmonic_wavenumbers_cm⁻¹": "16 18 47 115 118 188 217 250 251 281 282 425 441 479 480 559 570 629 629 873 874 878 878 963 964 995 1000 1006 1009 1073 1074 1094 1095 1115 1116 1263 1264 1300 1300 1333 1333 1383 1383 1412 1412 1450 1450 1458 1459 1578 1579 1582 1582 3060 3060 3063 3064 3115 3116 3127 3128 3489 3489 3491 3492 3564 3565 3566 3567", "B3LYP-D4_atoms_Å": "Hg 0.000 0.000 0.000; N 2.222 0.312 0.594; C 2.750 1.444 -0.189; C 1.726 2.574 -0.268; N 0.468 2.098 -0.875; H 2.756 -0.543 0.422; H 2.275 0.501 1.599; H 3.680 1.832 0.255; H 2.981 1.077 -1.201; H 1.495 2.941 0.744; H 2.152 3.408 -0.846; H -0.304 2.740 -0.684; H 0.553 2.025 -1.892; N -1.005 -1.806 -1.026; C -2.328 -2.015 -0.405; C -2.248 -1.851 1.111; N -1.744 -0.512 1.467; H -1.088 -1.635 -2.030; H -0.409 -2.630 -0.910; H -2.718 -3.016 -0.641; H -3.020 -1.269 -0.826; H -3.244 -2.029 1.545; H -1.555 -2.597 1.531; H -1.416 -0.481 2.434; H -2.477 0.195 1.375", "its_clusters_with_outer_waters": [{"hydrogen_bonds_given_to_the_outer_waters": 6, "hydrogen_bonds_taken_from_them": 0, "ωB97M-V_charge_on_them_e": 0.23, "B3LYP-D4_bonds_to_the_centre_Å": {"amine N of C₂H₈N₂": [2.218, 2.232, 2.406, 2.437]}, "ωB97M-V_chemical_potential_less_that_with_no_outer_waters_kJ_per_mol": 5.7}], "the_first_cluster's_B3LYP-D4_atoms_Å": "Hg 0.000 0.000 0.000; N 2.167 0.528 0.079; C 2.360 1.968 -0.166; C 1.305 2.801 0.564; N -0.049 2.400 0.160; H 2.673 -0.048 -0.607; H 2.485 0.263 1.022; H 3.362 2.283 0.165; H 2.289 2.143 -1.251; H 1.398 2.644 1.650; H 1.496 3.867 0.362; H -0.764 2.718 0.823; H -0.288 2.774 -0.760; N -1.730 -1.108 -0.835; C -2.603 -1.579 0.256; C -1.787 -2.193 1.394; N -0.838 -1.213 1.940; H -2.229 -0.462 -1.462; H -1.374 -1.896 -1.391; H -3.318 -2.325 -0.123; H -3.176 -0.719 0.631; H -2.482 -2.565 2.164; H -1.217 -3.055 1.015; H -0.080 -1.666 2.449; H -1.301 -0.560 2.583; O -2.389 0.800 3.585; H -2.277 1.104 4.498; H -2.406 1.621 3.029; O -4.680 -0.615 3.121; H -3.844 -0.119 3.313; H -4.399 -1.533 2.990; O -0.254 -3.236 -2.223; H -0.373 -4.108 -2.628; H 0.454 -3.341 -1.540; O -5.762 0.408 0.834; H -5.367 0.002 1.649; H -5.859 -0.326 0.209; O 0.952 -1.093 -3.566; H 0.461 -0.258 -3.382; H 0.421 -1.821 -3.173; O -4.094 2.277 -0.147; H -4.647 3.032 -0.401; H -4.729 1.592 0.205; O -2.906 1.133 -2.334; H -3.575 1.073 -3.031; H -3.345 1.594 -1.576; O 1.777 -3.195 -0.382; H 1.474 -2.718 0.405; H 2.335 -2.546 -0.877; O -0.275 1.354 -3.119; H -1.224 1.329 -2.852; H -0.256 1.877 -3.934; O -2.427 2.942 1.916; H -2.710 3.787 2.296; H -3.067 2.751 1.184; O 3.100 -1.360 -1.958; H 3.894 -1.593 -2.462; H 2.373 -1.226 -2.626; O 2.677 -0.220 2.926; H 1.776 -0.325 3.270; H 3.097 -1.078 3.092"}], "notes_on_the_results": {"doubts": ["C₂H₈N₂: In a cluster with outer waters: It has an imaginary wavenumber of 102i cm⁻¹, which was counted as real, so it may not be a minimum."]}, "run_times": ["a search by a learned potential (OrbMol-v2, with a cheap continuum), with single points and forces by B3LYP-D4 in C-PCM water in PySCF (28 atoms): 561 s on 8 vCPUs (AMD EPYC).", "relaxation of the likeliest forms by B3LYP-D4 in C-PCM water, in PySCF (25 atoms): 713 s on 8 vCPUs (AMD EPYC).", "a search by a learned potential (OrbMol-v2, with a cheap continuum), with single points by B3LYP-D4 in C-PCM water in PySCF, 2 runs (3 to 12 atoms): 18 to 60 s each on 8 vCPUs (AMD EPYC).", "relaxation of the likeliest forms by B3LYP-D4 in C-PCM water, in PySCF, 2 runs (3 to 12 atoms): 17 to 76 s each on 4 vCPUs (AMD EPYC).", "vibrations by B3LYP-D4 in C-PCM water, in PySCF, 2 runs (3 to 12 atoms): 5 to 132 s each on 4 vCPUs (AMD EPYC).", "def2-TZVPD single points in PySCF, in four functionals in SMD water, and in ωB97M-V also in C-PCM and a vacuum, 13 runs (3 to 31 atoms): 11 to 1,492 s each on 4 vCPUs (AMD EPYC, Intel Xeon).", "vibrations by B3LYP-D4 in C-PCM water, in PySCF, 4 runs (16 to 25 atoms): 120 to 494 s each on 16 vCPUs (AMD EPYC, Intel Xeon).", "a search for forms with more bound waters by a learned potential (OrbMol-v2, with a cheap continuum), with single points by B3LYP-D4 in C-PCM water in PySCF, 2 runs (25 to 31 atoms): 79 to 126 s each on 8 vCPUs (AMD EPYC).", "a search of outer waters by a learned potential (OrbMol-v2, with a cheap continuum), 8 runs (48 to 64 atoms): 456 to 1,449 s each on 32 vCPUs (AMD EPYC, Intel Xeon).", "relaxation with outer waters by B3LYP-D4 in C-PCM water, in PySCF, 8 runs (48 to 64 atoms): 584 to 1,586 s each on 16 vCPUs (AMD EPYC, Intel Xeon).", "def2-TZVPD single points in PySCF, in three functionals in SMD water, 4 runs (48 to 55 atoms): 549 to 1,343 s each on 16 vCPUs (AMD EPYC, Intel Xeon).", "def2-TZVPD single points in PySCF, in three functionals in SMD water, 4 runs (58 to 64 atoms): 821 to 1,200 s each on 32 vCPUs (AMD EPYC, Intel Xeon).", "vibrations with outer waters by B3LYP-D4 in C-PCM water, in PySCF, 9 runs (48 to 61 atoms): 1,394 to 3,927 s each on 32 vCPUs (AMD EPYC, Intel Xeon).", "a search by a learned potential (OrbMol-v2, with a cheap continuum), with single points and forces by B3LYP-D4 in C-PCM water in PySCF (37 atoms): 838 s on 16 vCPUs (AMD EPYC).", "relaxation of the likeliest forms by B3LYP-D4 in C-PCM water, in PySCF (34 atoms): 1,015 s on 16 vCPUs (AMD EPYC)."]}